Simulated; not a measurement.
{"formula": "Ni2CoSe4", "space_group": "Cm", "property": "magnetic ordering temperature, exchange couplings and magnons", "method": {"name": "r²SCAN linear response, with a classical Monte Carlo", "program": "The DFT code and UppASD 6.0.2"}, "notes": ["The spins are turned slightly, with all the electrons free to relax, and the energy is mapped on E = −Σ J e·e over pairs of unit vectors, so a positive J favours parallel spins.", "The Curie–Weiss temperature is much rougher than an ordering temperature, and can have the wrong sign where couplings compete.", "A coupling's neighbours are the number of such pairs that an atom of its first site has, on average.", "An element's sites are numbered as they come in the structure.", "The remaining notes are on the crystal's structure and ground state.", "Without a U, r²SCAN can turn an insulating sulfide or selenide with moments into a metal, as r²SCAN did GaV₄S₈ in our tests, though most such metals had no gap in HSE06 either.", "r²SCAN can give a metal moments that are too large, or that the real one lacks, and can choose the wrong order."], "caution": "Some of these results are doubtful; see the notes after them.", "values": {"curie_temperature_K": 155, "mean_field_temperature_K": 246, "curie_weiss_temperature_K": -228, "model_keeps_the_order": true, "magnon_bandwidth_meV": null, "mean_spins_with_what_they_induce_μB": {"Ni1": 0.72, "Ni2": 0.92}, "chief_couplings": [{"pair": "Ni1–Ni2", "distance_Å": 2.72, "neighbours": 1, "spins": "opposed", "J_meV": -18.0}, {"pair": "Ni1–Ni2", "distance_Å": 4.33, "neighbours": 2, "spins": "opposed", "J_meV": -10.3}, {"pair": "Ni1–Ni2", "distance_Å": 4.5, "neighbours": 2, "spins": "opposed", "J_meV": -7.8}, {"pair": "Ni1–Ni2", "distance_Å": 4.5, "neighbours": 2, "spins": "opposed", "J_meV": -2.3}, {"pair": "Ni1–Ni2", "distance_Å": 6.57, "neighbours": 1, "spins": "opposed", "J_meV": -1.6}, {"pair": "Ni1–Ni1", "distance_Å": 3.58, "neighbours": 2, "spins": "parallel", "J_meV": 0.39}, {"pair": "Ni1–Ni1", "distance_Å": 6.44, "neighbours": 4, "spins": "parallel", "J_meV": 1.5}, {"pair": "Ni1–Ni1", "distance_Å": 8.19, "neighbours": 4, "spins": "parallel", "J_meV": 3.4}, {"pair": "Ni2–Ni2", "distance_Å": 3.58, "neighbours": 2, "spins": "parallel", "J_meV": 2.9}]}, "structure": {"cell": {"a": 12.253, "b": 3.577, "c": 6.17, "beta": 119.54}, "sites": [["Ni", "2a", 0, 0, 0], ["Ni", "2a", 0.255, 0, 0.2803], ["Co", "2a", 0.5176, 0, 0.551], ["Se", "2a", 0.1338, 0, 0.8091], ["Se", "2a", 0.3856, 0, 0.7262], ["Se", "2a", 0.6235, 0, 0.304], ["Se", "2a", 0.8943, 0, 0.2528]], "relaxed_in": "r²SCAN", "starting_structure": "a calculated one from the Materials Project"}, "ground_state": {"method": "r²SCAN", "program": "dft", "energy_above_hull_meV_per_atom": 56, "magnetic_order": "ferrimagnetic"}, "notes_on_the_results": {"notes": ["In this calculation it is a metal.", "All of one atom's couplings add up to: Ni1 +74.8, Ni2 +49.7 meV. In such a sum each counts as positive where it favours this order. The model fades them out between 12 and 24 Å, and each sum is of the faded ones, though the chief couplings are given whole. In the model, parallel spins lie 60 meV per spin above this order, with the structure held.", "Cooled in UppASD, the model ends in a spiral or canted state, 0.10 meV per spin below this order. That gain is only 0.3% of the cooled state's energy. In that state the Ni1–Ni2 pairs at 4.50 Å that are opposed in this order have a mean cosine of −0.94, and the Ni2–Ni2 pairs at 11.90 Å that are parallel in this order have a mean cosine of +0.34. That is so near to this order that it counts as the same.", "Moments this small change their size as they turn, which the model leaves out, so the temperatures may be wrong by a factor of two or more. Couplings that oppose this order cancel 37% of those that favour it. The Monte Carlo's figure is sensitive to errors in that share. In a ferrimagnet the Curie–Weiss temperature describes only the susceptibility far above the transition, and says little about the transition itself.", "Since this order isn't stable in the model, it has no magnons.", "The response is on a k-mesh of 784 points, with a smearing of 0.1 eV.", "A metal's distant couplings converge slowly. In our test on 142 metals of up to 16 atoms, by the force theorem, a k-mesh 1.5 times as fine, with the couplings faded out by 36 Å, changed the mean-field temperature by a median 1%. It changed those stiffnesses and magnon speeds that we would give as values by a median 3%, and one in ten by over 14%, and it reversed the order's stability against small turns in 9 of the metals.", "The remaining notes are on the crystal's structure and ground state.", "The crystal lies 56 meV per atom above another structure of this formula, one built by analogy with a form of Ni₂CoS₄, in space group Imma."]}, "run_times": {"this_property": ["r²SCAN single point (7 atoms, 135 k-points, spin-polarised, light settings): 24 s on 4 vCPUs (Intel Xeon).", "r²SCAN single point with exchange couplings (7 atoms, 784 k-points, spin-polarised): 5.1 min on 16 vCPUs (Intel Xeon).", "UppASD, classical Heisenberg Monte Carlo temperature scan with the model's ground state (2 spins and 984 couplings per cell, supercells of some thousands of spins): 42 min on 2 vCPUs (Intel Xeon).", "Together these used 2.8 vCPU-hours."]}}